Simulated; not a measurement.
{"formula": "CsMgGaF6", "space_group": "Imma", "property": "Bader charges", "method": {"name": "r²SCAN, with Bader's analysis of the density", "program": "our DFT code", "known_error": "In our tests on over 100 crystals, our DFT code's and VASP's mean charges of an element differed by 0.01 e in the median, and by about 0.3 e at most, in perchlorates, where our DFT code's match a calculation with all the electrons."}, "notes": ["Sites are numbered by element in the order of the structure's list, and are given only where an element's atoms differ by 0.05 e or more.", "A Bader charge is not an oxidation state: in a salt it's usually smaller, and in an alloy it also counts how the atoms share the space.", "Our own script averages the atoms' charges, and gives any maximum of the density on a bond between two like atoms of a non-metal or metalloid to those atoms.", "The remaining notes are on the crystal's structure and ground state.", "The gap of a halide in r²SCAN is typically 25 to 35% too narrow, by our tests."], "structure": {"cell": {"a": 7.225, "b": 7.267, "c": 10.231}, "sites": [["Cs", "4e", 0, 0.25, 0.6179], ["Mg", "4c", 0.25, 0.25, 0.25], ["Ga", "4a", 0, 0, 0], ["F", "4e", 0, 0.25, 0.32], ["F", "4e", 0, 0.25, 0.9362], ["F", "16j", 0.1853, 0.0528, 0.1219]], "relaxed_in": "r²SCAN", "starting_structure": "a calculated one from the Materials Project"}, "values": {"mean_charges_e": {"Cs": 0.95, "Mg": 1.8, "Ga": 2.22, "F": -0.83}, "charges_of_unlike_sites_e": {"F1": -0.89, "F2": -0.78, "F3": -0.82}, "mean_basin_volumes_Å3": {"Cs": 36.7, "Mg": 4.4, "Ga": 6.4, "F": 14.5}}, "ground_state": {"method": "r²SCAN", "program": "our DFT code", "energy_above_hull_meV_per_atom": 0, "magnetic_order": "none"}, "run_times": {"this_property": ["Our DFT code, r²SCAN single point with Bader charges (18 atoms, 5×5×5 k-mesh): 29 s on 4 vCPUs (Intel Xeon)."]}}